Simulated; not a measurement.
{"formula": "Pt2AsO6", "space_group": "P4_2/mnm", "property": "orbital make-up of the electronic states", "method": {"name": "r²SCAN, with Löwdin's projections of the states", "program": "our DFT code", "known_error": "In our tests on 61 crystals, our DFT code and VASP agreed within 0.05 eV on a centre and 1 point on a share nine times in ten, but another choice of orbitals often changes a share by 10 to 60% of itself, and typically moves a centre by 0.1 eV, or by 0.3 for an early metal's d and 0.7 for a metal's p."}, "notes": ["Our DFT code projects the states on free atoms' orbitals, made orthogonal by Löwdin's method, and our own script averages over energy, so counts and shares are approximate.", "A shell's centre is the mean energy of the middle 80% of its filled states, over all its element's atoms, and its marks are the means around their 10% and 90% points. Its count includes its share of the bonds, so a formally empty shell has one too.", "What a shell has below the lowest energy that is counted, as in the 2s bands of N, O and F, is left out, so its count can be short.", "Energies are from the Fermi level, and states are counted down to −12 eV, or −17 for As 4s. A shell may have gaps between its marks, so its centre is a mean and needn't be a level. Weight in a distant band can pull a mark far out, and the centre too.", "Densities of states are of both spins, and are converged to about 5%, except beside narrow peaks and in dips. Those at the Fermi level are averaged over about 0.1 eV, so beside a steep edge they take in its tail.", "The rest of the states lies in shells that aren't named, such as most elements' outer s, or in no orbital, as between the atoms. Most metals' empty p shells aren't projected on, so their neighbours' counts and shares take in part of that weight.", "These states are calculated without spin–orbit coupling, which would split Pt 5d."], "structure": {"cell": {"a": 4.57, "c": 9.244}, "sites": [["Pt", "4e", 0, 0, 0.3318], ["As", "2a", 0, 0, 0], ["O", "4f", 0.2995, 0.2995, 0], ["O", "8j", 0.3115, 0.3115, 0.3418]], "relaxed_in": "r²SCAN", "starting_structure": "a calculated one from the Alexandria database"}, "values": {"filled_shells": {"Pt 5d": {"electrons_per_atom": 7.6, "centre_eV": -4.69, "lower_mark_eV": -8.4, "upper_mark_eV": -1.5}, "As 4s": {"electrons_per_atom": 1.0, "centre_eV": -10.69, "lower_mark_eV": -12.6, "upper_mark_eV": -1.4}, "As 4p": {"electrons_per_atom": 1.2, "centre_eV": -7.82, "lower_mark_eV": -9.6, "upper_mark_eV": -3.9}, "O 2p": {"electrons_per_atom": 4.7, "centre_eV": -5.39, "lower_mark_eV": -8.7, "upper_mark_eV": -2.1}}, "states_at_the_fermi_level_per_eV_per_atom": 0.16, "mean_states_per_eV_per_atom_in_ranges_from_the_fermi_level": {"−1.5 to 0 eV": 0.25, "−0.3 to 0 eV": 0.15, "0 to 0.3 eV": 0.14, "0 to 1.5 eV": 0.3}, "shares_at_the_fermi_level_percent": {"Pt 5d": 47, "O 2p": 26, "As 4s": 9, "As 4p": 2, "the rest": 16}, "states_at_the_fermi_level_per_eV_per_atom_of_its_element": {"Pt 5d": 0.34, "As 4s": 0.13, "As 4p": 0.034, "O 2p": 0.062}}, "ground_state": {"method": "r²SCAN", "program": "our DFT code", "energy_above_hull_meV_per_atom": 76, "magnetic_order": "none"}, "notes_on_the_results": {"notes": ["Within 1.5 eV of the Fermi level the density of states, per eV and atom and averaged over about 0.1 eV, is highest (0.60) at +1.05 eV. Within 1.5 eV of the Fermi level it is lowest (0.076) at +0.75 eV."]}, "run_times": {"this_property": ["Our DFT code, r²SCAN single point with density of states (18 atoms, 256 k-points, 1,575-point k-mesh for the density of states): 18 s on 16 vCPUs (AMD EPYC)."]}}